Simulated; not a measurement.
{"formula": "VMnCo2", "space_group": "Fm-3m", "property": "Bader charges", "method": {"name": "r²SCAN, with Bader's analysis of the density", "program": "our DFT code", "known_error": "In our tests on over 100 crystals, our DFT code's and VASP's mean charges of an element differed by 0.01 e in the median, and by about 0.3 e at most, in perchlorates, where our DFT code's match a calculation with all the electrons."}, "notes": ["A Bader charge is not an oxidation state: in a salt it's usually smaller, and in an alloy it also counts how the atoms share the space.", "Our own script averages the atoms' charges, and gives any maximum of the density on a bond between two like atoms of a non-metal or metalloid to those atoms.", "Electrons between the atoms, as in an electride, count as an atom's unless the density has a maximum there.", "The remaining notes are on the crystal's structure and ground state.", "r²SCAN can give a metal moments that are too large, or that the real one lacks, and can choose the wrong order."], "values": {"mean_charges_e": {"V": 1.03, "Mn": 0.37, "Co": -0.7}, "mean_basin_volumes_Å3": {"V": 9.8, "Mn": 11.0, "Co": 13.3}}, "structure": {"cell": {"a": 5.748}, "sites": [["V", "4a", 0, 0, 0], ["Mn", "4b", 0.5, 0.5, 0.5], ["Co", "8c", 0.25, 0.25, 0.25]], "relaxed_in": "r²SCAN", "starting_structure": "a calculated one from the Alexandria database"}, "ground_state": {"method": "r²SCAN", "program": "our DFT code", "energy_above_hull_meV_per_atom": 0, "magnetic_order": "ferromagnetic"}, "run_times": {"this_property": ["Our DFT code, r²SCAN single point with Bader charges (4 atoms, 16×16×16 k-mesh, spin-polarised): 35 s on 4 vCPUs (Intel Xeon)."]}}